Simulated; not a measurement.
{"formula": "Ra2AcOsO6", "space_group": "Fm-3m", "property": "magnetocrystalline anisotropy and orbital moments", "method": {"name": "r²SCAN with spin–orbit coupling, in the projected form, by second variation", "program": "dft", "known_error": "On insulators with first-row d³ or high-spin d⁵ ions in our tests, it missed the measured anisotropy by up to 0.35 meV per magnetic atom. On eight of those in the DFT code, second variation missed by up to 0.13 meV, which was half of that crystal's measured value, and gave the wrong sign for one with a tiny anisotropy. r²SCAN has no unique form for spins that can tilt. On 60 random magnets with small cells, in the DFT code but with older PAW data and coarser k-meshes, the spin–orbit part in its multicollinear form, which we trust less, differed from the projected form's by a median of 21%, and had the other sign for 6. In the projected form, second variation came within 10% of self-consistent runs for 56 of the 58 of those that had both."}, "notes": ["These values belong to the calculated collinear order, which may well not be the real one, and another order would have others.", "With so heavy an element, second variation can be a third off a self-consistent result.", "With 4d and 5d ions we have set three insulators against measurements, whose sizes are uncertain by a factor of two or three. For SrRu₂O₆ and NaOsO₃ r²SCAN gave the measured easy axis, but a smaller size, by up to about five times, or fifteen with canting left out. For (NH₄)₂ReF₆, with rubidium standing in for its ammonium, it gave about twice the size that a powder's susceptibility suggests, and the other sign.", "The anisotropy is for 0 K, and includes the dipolar energy. We haven't tested the orbital moments against measurements.", "The remaining notes are on the crystal's structure and ground state.", "Nearly all the compounds of Ra from which the hull is built are copies of like elements' compounds, so a missing competing phase is likelier than usual.", "The magnetic orders were compared without spin–orbit coupling, which is strong on Os, and can change which is lowest.", "r²SCAN can choose the wrong magnetic order, or give one to a crystal that really has none."], "caution": "The crystal's structure or ground state is in some doubt; see the notes after the results.", "structure": {"cell": {"a": 8.792}, "sites": [["Ra", "8c", 0.25, 0.25, 0.25], ["Ac", "4a", 0, 0, 0], ["Os", "4b", 0.5, 0.5, 0.5], ["O", "24e", 0.2761, 0, 0]], "relaxed_in": "r²SCAN", "starting_structure": "a guess, made by putting other elements into another crystal's structure, with its cell estimated from like compounds, by learned potentials and a fit to DFT's volumes"}, "values": {"anisotropy_constant_MJ_per_m3": 0.68, "anisotropy_energy_meV_per_magnetic_atom": 0.72, "easy_axis": "c", "direction_is_clear_of_the_known_error": true, "orbital_moments_μB": {"spins along c": {"Os": -0.086, "O": 0.008}, "spins along [110]": {"Os": -0.086, "O": 0.008}}}, "ground_state": {"method": "r²SCAN", "program": "dft", "energy_above_hull_meV_per_atom": 0, "magnetic_order": "antiferromagnetic"}, "notes_on_the_results": {"notes": ["In the calculated order, spins are opposed in 2/3 of the Os–Os pairs at 6.22 Å and in none at 8.79 Å. The real crystal's pattern can be another.", "Spin–orbit coupling is added to the collinear state by second variation. In r²SCAN the spin moments within atomic spheres are Os ±1.38, O ±0.09 μB. Without spin–orbit coupling, and on a rough k-mesh, the gap is about 1.1 eV.", "The easy axis is c. Spins at right angles to it, along [110], cost 0.72 meV per magnetic atom more, so K = 0.68 MJ/m³, to within about 0.02 from the k-points and their smearing. The order has less symmetry than the crystal, and this is for the domain whose spins are reversed by the shortest step along [011] and kept by that along [110].", "In meV per magnetic atom, the energy along [110] less that along c is made of +0.73 from spin–orbit coupling in second variation and −0.01 from the dipolar fields between the atoms (without a sample's shape). Half the change in each element's spin–orbit energy is Ra −0.28, Ac +0.00, Os +0.78, O +0.01. That splits what two elements cause together equally between them, and would add up to the first part if second order were exact.", "Orbital moments are means over a site's atoms, projected on orthogonalised (Löwdin) atomic orbitals, in second variation, and positive where parallel to the atom's spin.", "The dipolar part is summed over the spin density of the run without spin–orbit coupling. It leaves out each atom's field on itself, taking an atom to be all the points that lie nearest to it.", "In its projected form, r²SCAN sees the spin density only along the direction that is being tested, so a tilt of the spins away from that direction has no exchange field.", "The finest k-mesh has 600 points, with a smearing of 0.05 eV. The directions are compared by their free energies at that smearing. The PAW data and the cutoff, of 594 eV, are the defaults of the DFT code.", "The remaining notes are on the crystal's structure and ground state.", "Without a U, the gap in r²SCAN of a compound with moments on an open d shell can be several times too narrow."]}, "run_times": {"this_property": ["r²SCAN single point (20 atoms, 75 k-points, spin-polarised): 48 s on 4 vCPUs (Intel Xeon).", "NumPy and SciPy, dipolar sum over the spin density: 28 s on 4 vCPUs (Intel Xeon).", "r²SCAN single point with force-theorem magnetic anisotropy, continued from the converged state (20 atoms, 75 k-points, 600-point k-mesh for the non-self-consistent bands, spin-polarised): 10 min on 4 vCPUs (Intel Xeon).", "Together these used 45 vCPU-minutes."]}}